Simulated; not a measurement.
{"formula": "CoIr2Al3", "space_group": "P4/mmm", "property": "orbital make-up of the electronic states", "method": {"name": "r²SCAN, with Löwdin's projections of the states", "program": "our DFT code", "known_error": "In our tests on 61 crystals, our DFT code and VASP agreed within 0.05 eV on a centre and 1 point on a share nine times in ten, but another choice of orbitals often changes a share by 10 to 60% of itself, and typically moves a centre by 0.1 eV, or by 0.3 for an early metal's d and 0.7 for a metal's p."}, "notes": ["Our DFT code projects the states on free atoms' orbitals, made orthogonal by Löwdin's method, and our own script averages over energy, so counts and shares are approximate.", "A shell's centre is the mean energy of the middle 80% of its filled states, over all its element's atoms, and its marks are the means around their 10% and 90% points. Its count includes its share of the bonds, so a formally empty shell has one too.", "Energies are from the Fermi level, and states are counted down to −12 eV, or −17 for Al 3p. A shell may have gaps between its marks, so its centre is a mean and needn't be a level. Weight in a distant band can pull a mark far out, and the centre too.", "Densities of states are of both spins, and are converged to about 5%, except beside narrow peaks and in dips. Those at the Fermi level are averaged over about 0.1 eV, so beside a steep edge they take in its tail.", "The rest of the states lies in shells that aren't named, such as most elements' outer s, or in no orbital, as between the atoms. Most metals' empty p shells aren't projected on, so their neighbours' counts and shares take in part of that weight.", "These states are calculated without spin–orbit coupling, which would split Ir 5d.", "The remaining notes are on the crystal's structure and ground state.", "r²SCAN puts the magnetic metals Cr, Fe and Co too low in energy beside many of their compounds, so one that has been made can seem unstable, most of all where that element is among its competing phases.", "r²SCAN can give a metal moments that are too large, or that the real one lacks, and can choose the wrong order."], "caution": "The crystal's structure or ground state is in some doubt; see the notes after the results.", "structure": {"cell": {"a": 2.954, "c": 8.781}, "sites": [["Co", "1a", 0, 0, 0], ["Ir", "2g", 0, 0, 0.3275], ["Al", "1d", 0.5, 0.5, 0.5], ["Al", "2h", 0.5, 0.5, 0.1529]], "relaxed_in": "r²SCAN", "starting_structure": "a calculated one from the Open Quantum Materials Database"}, "values": {"filled_shells": {"Co 3d": {"electrons_per_atom": 8.1, "centre_eV": -2.03, "lower_mark_eV": -4.0, "upper_mark_eV": -1.0}, "Ir 5d": {"electrons_per_atom": 8.2, "centre_eV": -3.82, "lower_mark_eV": -6.6, "upper_mark_eV": -1.8}, "Al 3p": {"electrons_per_atom": 2.2, "centre_eV": -5.02, "lower_mark_eV": -9.0, "upper_mark_eV": -1.7}}, "states_at_the_fermi_level_per_eV_per_atom": 0.16, "mean_states_per_eV_per_atom_in_ranges_from_the_fermi_level": {"−1.5 to 0 eV": 0.46, "−0.3 to 0 eV": 0.17, "0 to 0.3 eV": 0.21, "0 to 1.5 eV": 0.37}, "shares_at_the_fermi_level_percent": {"Co 3d": 30, "Ir 5d": 28, "Al 3p": 26, "the rest": 16}, "states_at_the_fermi_level_per_eV_per_atom_of_its_element": {"Co 3d": 0.29, "Ir 5d": 0.14, "Al 3p": 0.084}}, "ground_state": {"method": "r²SCAN", "program": "our DFT code", "energy_above_hull_meV_per_atom": 8, "magnetic_order": "antiferromagnetic", "kind_of_order_is_decided_in_this_method": false}, "notes_on_the_results": {"notes": ["Within 1.5 eV of the Fermi level the density of states, per eV and atom and averaged over about 0.1 eV, is highest (1.27) at the lower end of that range. Within 1.5 eV of the Fermi level it is lowest (0.16) at −0.05 eV.", "The remaining notes are on the crystal's structure and ground state.", "The magnetic order is undecided, since the lowest states are too close to rank with confidence."]}, "run_times": {"this_property": ["Our DFT code, r²SCAN single point with density of states (24 atoms, 432 k-points, 1,452-point k-mesh for the density of states, spin-polarised): 86 s on 16 vCPUs (AMD EPYC)."]}}